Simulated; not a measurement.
{"fragment": "CCHCHCHC", "formula": "C5H3", "face": "γ-TiAl(110)", "about": "Part of a network of reactions for the thermal atomic layer deposition of TiAl on itself. The slab was cut from the crystal at rev-vdW-DF2's lattice (a = 2.808, c = 4.064 Å), and is 8.4 Å thick, with its lowest 57% of atoms held and Al outermost. Its indices are those of the usual four-atom cell, whose a is √2 times that one. In rev-vdW-DF2 it had the lowest surface energy, by only 1 to 3%, of 8 endings of 5 low-index faces that aren't polar, each in its smallest cell, at chemical potentials midway between those of the film's equilibria with its two neighbouring solids. In rev-vdW-DF2's tests of this slab with Cl, CO and an adatom, a finer k-mesh than the energies' moved an energy of adsorption by up to 0.02 eV (1.3%), a wider cell (where the site was the same) by 0.02 eV (1.4%), and more held layers by 0.09 eV (6.0%), where the percentages are of those energies' mean size. The film is taken to be this form of the crystal, though it may grow in another, or be amorphous. The clean slab has no moment in rev-vdW-DF2, but r²SCAN+rVV10 has a magnetic state that is 5 meV an atom lower, which isn't used.", "method": "Plane-wave PAW DFT. rev-vdW-DF2 made the structures and vibrations, from starts that learned potentials proposed, and r²SCAN+rVV10, optB88-vdW and RPBE are single points on those structures. optB88-vdW is close kin to rev-vdW-DF2, so their agreement shows little, and RPBE has no dispersion, so it binds large fragments too weakly. A star marks what is adsorbed. Each fragment is alone in its cell on a clean face, where a film that grows is crowded and rough. Energies are electronic, with no zero-point energy unless they say so. The slab is Al48Ti36, with its lowest 48 atoms held, in a cell of 1.37 nm² by 25 Å, with a dipole correction. Its k-mesh is 2×2 shifted for structures and 3×3 for energies, which are extrapolated from a Gaussian smearing of 0.2 eV. Each energy had a search for lower electronic states. rev-vdW-DF2's also tested for a magnet, and the other methods have spin only where it found one. Free molecules and solids were relaxed in rev-vdW-DF2 too, in cells and meshes of their own, and each method has one cutoff for them and the slab. Atoms count as bonded within 1.22 times the sum of their covalent radii plus 0.1 Å, and hollows of different stacking aren't told apart. Wavenumbers are with the slab held still, so by the reduced mass the stretch of a bond to one of its atoms is too low, by up to about half where that atom is much the lighter.", "search": "The learned potential PET-MAD relaxed 112 starts, which were made by docking it at random sites. It then tried 96 changes to the lowest. Another learned potential relaxed 144 more starts. DFT relaxed 2 of the proposed structures.", "known_errors": ["Against 9 binding energies of H, O and small molecules on Ru, Rh and Ir, derived from measurements, the mean absolute error was 0.33 eV (29% of the mean size) in rev-vdW-DF2, 0.49 (43%) in r²SCAN+rVV10, 0.33 (29%) in optB88-vdW and 0.29 (25%) in RPBE. In rev-vdW-DF2, all of them were too strong. RPBE's error is mostly that of NH₃ and two alkanes, which it binds too weakly or not at all. In rev-vdW-DF2, 7 differences between them of over 0.2 eV (0.61 on average) were 25% off, and 100% had the right sign. So rev-vdW-DF2 missed our pass mark (0.2 eV and 25%, with differences under 50% off and 85% right in sign). Trends between faces are barely tested. No measured case had a halogen, a precursor or a large ligand, or was on Mo or a compound.", "A random 75 early fragments were searched again, about three times as hard and from another seed. In rev-vdW-DF2 that found a state over 0.1 eV lower (3% of a mean formation energy) in 6 of them, by at most 0.8 eV. The larger ones among them had had about 50 to 65 starts on PET-MAD, where later ones have 112."], "first_starts_that_became_something_else_on_PET-MAD": {"cyclo[CCCHCHCH]*": 11, "cyclo[CCH(CHC)CH]*": 6, "CHCCHCHC*": 2, "CCHCHCC* + H*": 2, "others": 1}, "formation_energy_eV": {"reaction": "5 CH4(g) → CCHCHCHC* + 8.5 H2(g)", "rev-vdW-DF2": 4.83, "r²SCAN+rVV10": 5.56, "optB88-vdW": 4.77, "RPBE": 6.49, "range": "1.72 eV, 32% of their mean size (0.79 eV without RPBE)", "signs": "agree"}, "in_rev-vdW-DF2": {"bonded": "C to 2 Al and 2 Ti (×2)", "bonds_to_the_slab_Å": {"C1–Ti(s)": [2.06, 2.23], "C1–Al(s)": [2.08, 2.1], "C8–Ti(s)": [2.06, 2.23], "C8–Al(s)": [2.08, 2.1]}, "own_bonds_Å": {"C1–C2": 1.44, "C2–H3": 1.1, "C2–C4": 1.4, "C4–H5": 1.09, "C4–C6": 1.41, "C6–H7": 1.1, "C6–C8": 1.44}, "bader_charge_e": -3.61, "bader_charges_e": {"C1": -1.68, "C2": -0.14, "H3": 0.02, "C4": -0.04, "H5": 0.02, "C6": -0.14, "H7": 0.02, "C8": -1.68}, "work_function_eV": {"clean": 4.29, "with_it": 4.07}, "d_band_centre_of_the_bonded_atoms_when_clean_eV": 1.13, "largest_move_of_a_slab_atom_Å": 0.09, "wavenumbers_cm-1": "44 140 152 254 285 337 425 465 541 579 713 815 817 909 955 1073 1182 1204 1312 1401 1429 2966 2968 3063", "structure_Å": "C1 0.00 0.00 0.32; C2 0.08 0.24 1.74; H3 0.10 -0.64 2.40; C4 0.13 1.49 2.38; H5 0.21 1.49 3.47; C6 0.11 2.74 1.74; H7 0.14 3.62 2.40; C8 0.00 2.97 0.32; Ti(s) -0.02 -1.30 -1.28; Ti(s) -0.01 1.49 -1.34; Al(s) -2.08 0.06 0.05; Al(s) 2.07 0.04 0.06; Ti(s) 0.00 4.28 -1.28; Al(s) -2.07 2.93 0.05; Al(s) 2.07 2.92 0.07"}, "run_times": ["a search for a fragment's poses with the learned potential PET-MAD (92 atoms): 858 s on 16 vCPUs (Intel Xeon).", "relaxations with a learned potential, and not DFT (92 atoms): 25 s on one shared H100.", "rev-vdW-DF2 relaxation of a slab, 3 runs (84 to 92 atoms): 24 to 752 s each on 16 vCPUs (AMD EPYC, Intel Xeon).", "rev-vdW-DF2 single point on a slab, with a search for lower electronic states, 3 runs (84 to 92 atoms): 22 to 262 s each on 16 vCPUs (AMD EPYC).", "r²SCAN+rVV10 single point on a slab, with a search for lower electronic states, 2 runs (84 to 92 atoms): 85 to 559 s each on 16 vCPUs (AMD EPYC, Intel Xeon).", "optB88-vdW single point on a slab, with a search for lower electronic states, 2 runs (84 to 92 atoms): 35 to 48 s each on 16 vCPUs (AMD EPYC).", "RPBE single point on a slab, with a search for lower electronic states, 2 runs (84 to 92 atoms): 26 to 47 s each on 16 vCPUs (AMD EPYC).", "rev-vdW-DF2 force constants of an adsorbate by finite differences in the DFT code, 2 runs (92 atoms): 352 to 377 s each on 16 vCPUs (AMD EPYC)."]}